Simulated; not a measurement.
{"series": "The ions of TiOClₙ, in the gas", "what_changes": "the number of Cl ligands, n", "about": "These values are gathered from the members' own records, and the series may have further members that aren't given here. A pair of members is compared in the methods that have both. The methods disagree on it if two put it in opposite orders, each by more than any stated margin, and it's otherwise too close to tell if one is within that margin. Signs are counted likewise. A percentage is null where the mean size is within the margin. Agreement between methods doesn't show that they're right.", "quantities": [{"quantity": "the vertical ionisation energy, in eV", "methods_and_checks": ["Single points in PySCF, in a triple-zeta basis with diffuse functions (quadruple zeta for CCSD(T)), on ωB97X-D3(BJ) structures, with a shared spin–orbit shift and, unless the value is vertical, zero-point energy. A member may never have been made. The check that follows covers only the members that are marked as within it. On 24 measured vertical ionisation energies of transition metals' compounds (d⁰ and d¹⁰ halides and oxides, metallocenes and two carbonyls), ωB97M-V is off by a mean of 0.22 eV (2.3%), which passes the limit of 5% that was set beforehand, as do its trends."], "members": [{"member": "TiO", "ωB97M-V": 6.82, "PBE0-D3(BJ)": 7.01, "r²SCAN-D4": 7.03, "B2GP-PLYP-D3(BJ)": 6.79, "CCSD(T)": 6.83}, {"member": "TiOCl", "note": "ωB97M-V is 0.45 eV from CCSD(T) for this value, so the main value is unsure.", "ωB97M-V": 8.79, "PBE0-D3(BJ)": 8.69, "r²SCAN-D4": 8.41, "B2GP-PLYP-D3(BJ)": 8.24, "CCSD(T)": 8.33}, {"member": "TiOCl2", "ωB97M-V": 11.83, "PBE0-D3(BJ)": 11.41, "r²SCAN-D4": 11.15, "B2GP-PLYP-D3(BJ)": 12.29, "CCSD(T)": 11.87}], "agreement": {"margin": 0.05, "all methods": {"on_each_member's_sign": {"agree": 3, "disagree": 0}, "on_each_pair's_order": {"agree": 3, "disagree": 0}}, "PBE0-D3(BJ) against ωB97M-V": {"on_each_member's_sign": {"agree": 3, "disagree": 0}, "on_each_pair's_order": {"agree": 3, "disagree": 0}, "mean_difference": -0.11, "mean_absolute_difference_as_percent_of_the_mean_size": 2.6, "mean_absolute_difference_in_changes_between_members_as_percent_of_their_mean_size": 12.2}, "r²SCAN-D4 against ωB97M-V": {"on_each_member's_sign": {"agree": 3, "disagree": 0}, "on_each_pair's_order": {"agree": 3, "disagree": 0}, "mean_difference": -0.283, "mean_absolute_difference_as_percent_of_the_mean_size": 4.6, "mean_absolute_difference_in_changes_between_members_as_percent_of_their_mean_size": 17.8}, "B2GP-PLYP-D3(BJ) against ωB97M-V": {"on_each_member's_sign": {"agree": 3, "disagree": 0}, "on_each_pair's_order": {"agree": 3, "disagree": 0}, "mean_difference": -0.04, "mean_absolute_difference_as_percent_of_the_mean_size": 3.8, "mean_absolute_difference_in_changes_between_members_as_percent_of_their_mean_size": 20.2}, "CCSD(T) against ωB97M-V": {"on_each_member's_sign": {"agree": 3, "disagree": 0}, "on_each_pair's_order": {"agree": 3, "disagree": 0}, "mean_difference": -0.137, "mean_absolute_difference_as_percent_of_the_mean_size": 1.9, "mean_absolute_difference_in_changes_between_members_as_percent_of_their_mean_size": 10.0}}}, {"quantity": "the adiabatic ionisation energy, in eV", "methods_and_checks": ["Single points in PySCF, in a triple-zeta basis with diffuse functions (quadruple zeta for CCSD(T)), on ωB97X-D3(BJ) structures, with a shared spin–orbit shift and, unless the value is vertical, zero-point energy. A member may never have been made. Each ion has the lowest form that any start reached. Other isomers weren't searched for, and may lie lower. The check that follows covers only the members that are marked as within it. On 23 measured adiabatic ionisation energies of transition metals' compounds (small oxides, carbonyls, Cp compounds and three monofluorides), ωB97M-V is off by a mean of 0.22 eV (2.9%), which passes the limit of 5% that was set beforehand, as do its trends."], "members": [{"member": "TiO", "note": "It's within the check.", "ωB97M-V": 6.77, "PBE0-D3(BJ)": 6.96, "r²SCAN-D4": 7.02, "B2GP-PLYP-D3(BJ)": 6.81, "CCSD(T)": 6.85}, {"member": "TiOCl", "ωB97M-V": 8.17, "PBE0-D3(BJ)": 8.06, "r²SCAN-D4": 7.83, "B2GP-PLYP-D3(BJ)": 7.78, "CCSD(T)": 7.83}, {"member": "TiOCl2", "ωB97M-V": 11.12, "PBE0-D3(BJ)": 10.96, "r²SCAN-D4": 10.9, "B2GP-PLYP-D3(BJ)": 11.04, "CCSD(T)": 11.17}], "agreement": {"margin": 0.05, "all methods": {"on_each_member's_sign": {"agree": 3, "disagree": 0}, "on_each_pair's_order": {"agree": 3, "disagree": 0}}, "PBE0-D3(BJ) against ωB97M-V": {"on_each_member's_sign": {"agree": 3, "disagree": 0}, "on_each_pair's_order": {"agree": 3, "disagree": 0}, "mean_difference": -0.0267, "mean_absolute_difference_as_percent_of_the_mean_size": 1.8, "mean_absolute_difference_in_changes_between_members_as_percent_of_their_mean_size": 8.0}, "r²SCAN-D4 against ωB97M-V": {"on_each_member's_sign": {"agree": 3, "disagree": 0}, "on_each_pair's_order": {"agree": 3, "disagree": 0}, "mean_difference": -0.103, "mean_absolute_difference_as_percent_of_the_mean_size": 3.1, "mean_absolute_difference_in_changes_between_members_as_percent_of_their_mean_size": 13.6}, "B2GP-PLYP-D3(BJ) against ωB97M-V": {"on_each_member's_sign": {"agree": 3, "disagree": 0}, "on_each_pair's_order": {"agree": 3, "disagree": 0}, "mean_difference": -0.143, "mean_absolute_difference_as_percent_of_the_mean_size": 2.0, "mean_absolute_difference_in_changes_between_members_as_percent_of_their_mean_size": 9.9}, "CCSD(T) against ωB97M-V": {"on_each_member's_sign": {"agree": 3, "disagree": 0}, "on_each_pair's_order": {"agree": 3, "disagree": 0}, "mean_difference": -0.07, "mean_absolute_difference_as_percent_of_the_mean_size": 1.8, "mean_absolute_difference_in_changes_between_members_as_percent_of_their_mean_size": 9.7}}}, {"quantity": "the adiabatic electron affinity, in eV", "methods_and_checks": ["Single points in PySCF, in a triple-zeta basis with diffuse functions (quadruple zeta for CCSD(T)), on ωB97X-D3(BJ) structures, with a shared spin–orbit shift and, unless the value is vertical, zero-point energy. A member may never have been made. Each ion has the lowest form that any start reached. Other isomers weren't searched for, and may lie lower. The check that follows covers only the members that are marked as within it. On 36 measured adiabatic electron affinities of transition metals' compounds (mostly oxides and carbonyls, with only two halides), ωB97M-V is off by a mean of 0.20 eV (9.8%), which passes the limit of 12% that was set beforehand, as do its trends."], "members": [{"member": "TiO", "note": "It's within the check.", "ωB97M-V": 1.22, "PBE0-D3(BJ)": 1.04, "r²SCAN-D4": 0.93, "B2GP-PLYP-D3(BJ)": 1.1, "CCSD(T)": 1.32}, {"member": "TiOCl", "ωB97M-V": 1.43, "PBE0-D3(BJ)": 1.56, "r²SCAN-D4": 1.63, "B2GP-PLYP-D3(BJ)": 1.46, "CCSD(T)": 1.55}, {"member": "TiOCl2", "ωB97M-V": 2.63, "PBE0-D3(BJ)": 2.52, "r²SCAN-D4": 2.42, "B2GP-PLYP-D3(BJ)": 2.3, "CCSD(T)": 2.39}], "agreement": {"margin": 0.05, "all methods": {"on_each_member's_sign": {"agree": 3, "disagree": 0}, "on_each_pair's_order": {"agree": 3, "disagree": 0}}, "PBE0-D3(BJ) against ωB97M-V": {"on_each_member's_sign": {"agree": 3, "disagree": 0}, "on_each_pair's_order": {"agree": 3, "disagree": 0}, "mean_difference": -0.0533, "mean_absolute_difference_as_percent_of_the_mean_size": 8.0, "mean_absolute_difference_in_changes_between_members_as_percent_of_their_mean_size": 22.0}, "r²SCAN-D4 against ωB97M-V": {"on_each_member's_sign": {"agree": 3, "disagree": 0}, "on_each_pair's_order": {"agree": 3, "disagree": 0}, "mean_difference": -0.1, "mean_absolute_difference_as_percent_of_the_mean_size": 13.3, "mean_absolute_difference_in_changes_between_members_as_percent_of_their_mean_size": 34.8}, "B2GP-PLYP-D3(BJ) against ωB97M-V": {"on_each_member's_sign": {"agree": 3, "disagree": 0}, "on_each_pair's_order": {"agree": 3, "disagree": 0}, "mean_difference": -0.14, "mean_absolute_difference_as_percent_of_the_mean_size": 9.1, "mean_absolute_difference_in_changes_between_members_as_percent_of_their_mean_size": 25.5}, "CCSD(T) against ωB97M-V": {"on_each_member's_sign": {"agree": 3, "disagree": 0}, "on_each_pair's_order": {"agree": 3, "disagree": 0}, "mean_difference": -0.00667, "mean_absolute_difference_as_percent_of_the_mean_size": 8.7, "mean_absolute_difference_in_changes_between_members_as_percent_of_their_mean_size": 25.5}}}, {"quantity": "the peak of the total cross section for ionisation by electrons, in Å²", "methods_and_checks": ["The binary-encounter-Bethe (BEB) model, on PySCF's Hartree–Fock orbitals with its threshold moved to DFT's ionisation energy, or on G₀W₀'s levels from ωB97X-D3(BJ). Both have core potentials beyond Ne. On 1 measured peak cross section of a transition metal's compound, BEB on Hartree–Fock's levels is off by 0.30 Å² (2.0%), but that is too few to judge."], "members": [{"member": "TiO", "BEB on Hartree–Fock's levels": 5.77, "BEB on G₀W₀'s levels": 6.36}, {"member": "TiOCl", "BEB on Hartree–Fock's levels": 8.25, "BEB on G₀W₀'s levels": 9.21}, {"member": "TiOCl2", "BEB on Hartree–Fock's levels": 10.1, "BEB on G₀W₀'s levels": 11.4}], "agreement": {"BEB on G₀W₀'s levels against BEB on Hartree–Fock's levels": {"on_each_member's_sign": {"agree": 3, "disagree": 0}, "on_each_pair's_order": {"agree": 3, "disagree": 0}, "mean_difference": 0.95, "mean_absolute_difference_as_percent_of_the_mean_size": 11.8, "mean_absolute_difference_in_changes_between_members_as_percent_of_their_mean_size": 16.4}}}, {"quantity": "the mean static electronic polarisability, in Å³", "methods_and_checks": ["ωB97M-V without its VV10 term, in PySCF, with all electrons in x2c-TZVPPall and diffuse functions. The polarisability is the electronic part alone, from the dipole in small static fields. The check that follows covers only the members that are marked as within it. On 16 measured polarisabilities (of hydrides, halides, three metallocenes and OsO4), ωB97M-V is off by a mean of 0.31 Å³ (3.6%), which passes the limit of 6% that was set beforehand, as do its trends."], "members": [{"member": "TiO", "ωB97M-V": 13.7}, {"member": "TiOCl", "note": "It has no value, since the dipole didn't change linearly with the field."}, {"member": "TiOCl2", "ωB97M-V": 9.34}]}]}